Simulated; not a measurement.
{"formula": "LiC2O2", "space_group": "C2/m", "property": "spin–orbit splittings at the band edges", "method": {"name": "r²SCAN with spin–orbit coupling", "program": "dft", "known_error": "In our tests on 11 semiconductors with no atom heavier than tellurium, r²SCAN's split-off energies were typically 5% under the measured ones (in Carrier and Wei, arXiv:cond-mat/0403409), while its gaps are usually too narrow, and its spin splittings have had only one test against measurement (Sakano et al., arXiv:1205.3005)."}, "notes": ["The bands, and so the gap, were made self-consistent with spin–orbit coupling, with no atom moved.", "The crystal has an inversion, which with time reversal keeps every level twofold, so no band's spins are split.", "Coordinates of k are in the reciprocal axes of the conventional cell.", "The remaining notes are on the crystal's structure and ground state.", "The gap in r²SCAN is typically 20 to 30% too narrow, by our tests."], "values": {"r²SCAN_gap_without_the_coupling_eV": 2.57, "r²SCAN_gap_with_the_coupling_eV": 2.57, "valence_top_at": "zone-boundary point k = (0, 1, 0)", "conduction_bottom_at": "near k = (0.06, 0.97, −0.5)", "valence_spin_splitting_meV": 0, "valence_spin_splitting_coefficient_α_eV_Å": 0, "conduction_spin_splitting_meV": 0, "conduction_spin_splitting_coefficient_α_eV_Å": 0}, "structure": {"cell": {"a": 7.126, "b": 9.53, "c": 3.294, "beta": 101.2}, "sites": [["Li", "4g", 0, 0.1459, 0], ["C", "4h", 0, 0.3914, 0.5], ["C", "4i", 0.3603, 0, 0.334], ["O", "4h", 0, 0.2597, 0.5], ["O", "4i", 0.1925, 0, 0.1342]], "relaxed_in": "r²SCAN", "starting_structure": "a calculated one from the Materials Project"}, "ground_state": {"method": "r²SCAN", "program": "dft", "energy_above_hull_meV_per_atom": 294, "magnetic_order": "none"}, "notes_on_the_results": {"notes": ["Without the coupling, neither edge is a threefold level that lies clear of the other bands, so no split-off energy is given."]}, "run_times": {"this_property": ["r²SCAN+SOC single point with band energies (10 atoms, 96 k-points, with a search for the band edges over many further k-points): 7 s on 16 vCPUs (AMD EPYC)."]}}